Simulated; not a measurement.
{"reaction": "BCl(NH2)2 → BCl(NH2) + NH2", "what": "Loss of NH2 from diaminochloroborane as a radical, in the gas", "ligands": {"NH2": "amido"}, "about": "Each species is calculated as one uncharged molecule in vacuum, in its lowest form found, whatever its form in a real solid, liquid or vapour. Molecules are chosen to fill series, and some have never been made.", "series": ["Loss of NH2 from MCl(NH2)2 as a radical, in the gas", "Loss of X from BClX2 as a radical, in the gas", "Loss of NH2 from B(NH2)2Z as a radical, in the gas", "Loss of NH2 from B(NH2)ₙCl₃₋ₙ as a radical, in the gas"], "method": {"program": "The DFT code, in Gaussian basis sets, with all electrons and scalar relativity (X2C).", "structures": "Shapes, conformers and spins were searched with the learned potential OrbMol-v2. The lowest few of each spin were then relaxed in PBE0-D3(BJ), which also gave the harmonic vibrations. That used x2c-TZVPPall on C and H, and the energies' basis on other atoms.", "energies": "Single points on those structures, each with a search for lower electronic states, in x2c-TZVPPall (quadruple zeta from K on) with added diffuse functions, and with no counterpoise correction. Open shells are unrestricted, and so is a singlet where that lowers it. Each species has the spin that is lowest in ωB97M-V, which is the main method. ωB97M(2) is a double hybrid.", "CCSD(T)": "On restricted Hartree–Fock orbitals, in x2c-TZVPPall, plus MP2's change on going to x2c-QZVPPall with added diffuse functions. Hf to Hg instead have cc-pwCVTZ-PP and cc-pwCVQZ-PP, with core potentials. The valence is correlated, with any shells just under it, and the rest is frozen. It isn't extrapolated to a complete basis.", "thermal_terms": "An ideal gas at 1 bar, of rigid rotors with PBE0-D3(BJ)'s unscaled harmonic vibrations. The entropy of modes under about 100 cm⁻¹ is damped by Grimme's formula. Only one conformer counts, so entropies and free energies of floppy molecules are rough. All the methods share these terms, and the spin–orbit shift.", "charges_and_bond_orders": "Intrinsic charges and spin populations come from the DFT code's own form of intrinsic atomic orbitals, and bond orders are Wiberg–Mayer indices in similar orbitals.", "spin_orbit_coupling": "Only degenerate radicals' first-order lowering is counted, from their PBE0 orbitals, or for a free atom from the DFT code's built-in PBE atom."}, "check_against_measurements": "This reaction counts as unchecked, as the check had too few cases like it. On 36 measured main-group bond enthalpies (nearly all to H, halogens or alkyls, and none of them to Ga or In), ωB97M-V is off by a mean of 10 kJ/mol (3.1%), and passes the marks that were set beforehand.", "check_of_the_search": "Of 139 random reactions that were searched again, with 2.5 times the effort and other random starts, 0 of 263 species and 2 of 32 saddles came out over 4 kJ/mol lower. The largest fall in a barrier was 41 kJ/mol (13%). The reaction enthalpies moved by a mean of 0.1 kJ/mol (0.04%). That leaves out 1 whose repeat hadn't ended.", "products_less_reactants": {"enthalpy_at_298_K_kJ_per_mol": {"ωB97M-V": 546.6, "PBE0-D3(BJ)": 524.8, "r²SCAN-D4": 506.9, "ωB97M(2)": 543.5, "CCSD(T)": 532.8}, "agreement": "The 5 values agree on its sign. They span 40 kJ/mol, or 7% of ωB97M-V's.", "its_parts_kJ_per_mol": {"ωB97M-V electronic energy": 566.1, "spin–orbit shift": 0.0, "PBE0-D3(BJ) zero-point energy": -25.3, "heating to 298 K": 5.8}, "PBE0-D3(BJ)_entropy_at_298_K_J_per_mol_K": 170, "ωB97M-V_Gibbs_energy_at_1_bar_kJ_per_mol": {"298 K": 496, "500 K": 462, "700 K": 428}, "D3(BJ)_dispersion's_part_of_PBE0's_value_kJ_per_mol": 4.5}, "the_broken_bond_in_PBE0-D3(BJ)": {"ligand": "NH2", "distances_Å": {"B–N": 1.404}, "bond_order": 1.23, "relaxed_force_constant_N_per_m": 628, "ligand's_intrinsic_charge_e": -0.1, "ligand's_Bader_charge_e": -0.74, "electronic_energy_to_part_the_unrelaxed_fragments_kJ_per_mol": 557, "their_relaxation_afterwards_kJ_per_mol": {"the rest": -6, "the ligand": -9}}, "ceilings_on_the_rate": {"method": "A rough ceiling, as no path was searched: the equilibrium constant, times the rate at which the two products would rejoin if every collision of hard spheres 5 Å across did so, and at most kT/h. A barrier to rejoining, a change of spin or the need to line up makes the real rate lower, perhaps by powers of ten. It's the forward rate alone, in the high-pressure limit, so a small molecule at a reactor's pressure can be far slower, and a surface far faster. The rates aren't checked against measurements, and an error of 10 kJ/mol changes one 8-fold at 300 °C. The methods share their entropies, whose error can be tenfold too, and isn't in the spread.", "200 °C": {"log10_of_the_rate_per_s": {"ωB97M-V": -41.4, "PBE0-D3(BJ)": -39.0, "r²SCAN-D4": -37.0, "ωB97M(2)": -41.1, "CCSD(T)": -39.9}, "spread_across_methods_in_powers_of_ten": 4.4, "in_ωB97M-V": {"set_by": "the products' parting", "ΔH_kJ_per_mol": 546, "log10_of_the_prefactor_of_exp(−ΔH/RT)_per_s": 18.9}}, "300 °C": {"log10_of_the_rate_per_s": {"ωB97M-V": -30.9, "PBE0-D3(BJ)": -29.0, "r²SCAN-D4": -27.3, "ωB97M(2)": -30.7, "CCSD(T)": -29.7}, "spread_across_methods_in_powers_of_ten": 3.6, "in_ωB97M-V": {"set_by": "the products' parting", "ΔH_kJ_per_mol": 546, "log10_of_the_prefactor_of_exp(−ΔH/RT)_per_s": 18.8}}, "400 °C": {"log10_of_the_rate_per_s": {"ωB97M-V": -23.6, "PBE0-D3(BJ)": -21.9, "r²SCAN-D4": -20.5, "ωB97M(2)": -23.4, "CCSD(T)": -22.5}, "spread_across_methods_in_powers_of_ten": 3.1, "in_ωB97M-V": {"set_by": "the products' parting", "ΔH_kJ_per_mol": 545, "log10_of_the_prefactor_of_exp(−ΔH/RT)_per_s": 18.7}}}, "species": [{"species": "BCl(NH2)2", "name": "diaminochloroborane", "formula": "H4BClN2", "spin": "singlet", "starts_relaxed": {"by the learned potential": 32, "by DFT, until clearly higher": 3}, "in_PBE0-D3(BJ)": {"bonds_to_the_centre": [{"ligand": "Cl", "count": 1, "distances_Å": {"B–Cl": 1.789}, "bond_order": 1.05, "relaxed_force_constant_N_per_m": 306, "ligand's_intrinsic_charge_e": -0.18}, {"ligand": "NH2", "count": 2, "distances_Å": {"B–N": 1.404}, "bond_order": 1.23, "relaxed_force_constant_N_per_m": 628, "ligand's_intrinsic_charge_e": -0.1}], "angles_degrees": {"Cl–B–N": [118], "N–B–N": [125]}, "centre's_charge_e": {"intrinsic": 0.37, "Bader": 2.22}, "dipole_moment_D": 2.8, "highest_filled_level_eV": -7.41, "orbital_gap_eV": 7.02, "zero_point_energy_kJ_per_mol": 155.7, "entropy_at_298_K_J_per_mol_K": 296, "strongest_harmonic_infrared_bands_[cm⁻¹,km/mol]": [[362, 354], [1246, 283], [1435, 155], [1629, 380], [3654, 81]], "atoms_Å": "B 0.000 0.000 0.000; Cl 0.477 -1.071 -1.352; N 0.341 -0.401 1.302; H 0.118 0.130 2.123; H 0.834 -1.254 1.480; N -0.688 1.182 -0.316; H -0.911 1.427 -1.262; H -0.998 1.845 0.369"}}, {"species": "BCl(NH2)", "name": "amidochloroboron", "formula": "H2BClN", "spin": "doublet", "⟨S²⟩_in_ωB97M-V": 0.753, "starts_relaxed": {"by the learned potential": 24, "by DFT, until clearly higher": 3}, "in_PBE0-D3(BJ)": {"bonds_to_the_centre": [{"ligand": "Cl", "count": 1, "distances_Å": {"B–Cl": 1.745}, "bond_order": 1.24, "relaxed_force_constant_N_per_m": 338, "ligand's_intrinsic_charge_e": -0.09}, {"ligand": "NH2", "count": 1, "distances_Å": {"B–N": 1.376}, "bond_order": 1.42, "relaxed_force_constant_N_per_m": 696, "ligand's_intrinsic_charge_e": -0.04}], "angles_degrees": {"Cl–B–N": [124]}, "centre's_charge_e": {"intrinsic": 0.13, "Bader": 1.49}, "centre's_intrinsic_spin_population": 0.91, "dipole_moment_D": 2.63, "highest_filled_level_eV": -5.92, "orbital_gap_eV": 4.48, "zero_point_energy_kJ_per_mol": 80.1, "entropy_at_298_K_J_per_mol_K": 272, "strongest_harmonic_infrared_bands_[cm⁻¹,km/mol]": [[535, 126], [999, 54], [1369, 161], [1612, 132], [3706, 68]], "atoms_Å": "B 0.000 0.000 0.000; Cl -0.644 -1.621 0.062; N -0.724 1.111 -0.369; H -1.697 1.076 -0.637; H -0.321 2.030 -0.394"}}, {"species": "NH2", "name": "aminyl radical", "formula": "H2N", "smiles": "[NH2]", "spin": "doublet", "⟨S²⟩_in_ωB97M-V": 0.753}], "run_times": ["search over shapes, conformers and spins, with the learned potential OrbMol-v2, 3 runs (3 to 8 atoms): 13 to 33 s each on 4 vCPUs (AMD EPYC).", "PBE0-D3(BJ) relaxations and vibrations, in the DFT code, 3 runs (3 to 8 atoms): 11 to 167 s each on 4 vCPUs (AMD EPYC).", "single points in four functionals, with PBE0's charges and bond orders, in the DFT code, 3 runs (3 to 8 atoms): 13 to 56 s each on 4 vCPUs (AMD EPYC).", "CCSD(T) in a triple-zeta basis, and MP2 in a quadruple-zeta one, in the DFT code (8 atoms): 22 s on 8 vCPUs (AMD EPYC).", "CCSD(T) in a triple-zeta basis, and MP2 in a quadruple-zeta one, in the DFT code, 2 runs (3 to 5 atoms): 6 to 17 s each on 4 vCPUs (AMD EPYC).", "PBE0-D3(BJ) single points of the two unrelaxed fragments, in the DFT code (5 atoms): 7 s on 4 vCPUs (AMD EPYC)."]}